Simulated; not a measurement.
{"formula": "Sc8Pd2Pt", "space_group": "C2/m", "property": "magnetic ground state among collinear orders", "method": {"name": "r²SCAN", "program": "dft", "known_error": "On metals with no moment on V to Ni or in an f shell in our tests, it told rightly whether a magnet has a net moment or is an antiferromagnet in 4 of 7, gave moments to 7 of 18 that have no magnetic order, and made weak magnets' moments several times too large. Its competing phases and elements may have used any of our builds. Put on one zero, their energies agreed within 0.13 meV per atom in nine of ten, but about one magnetic run in fifty ended in another state."}, "notes": ["The moments are spins alone, and a site's is that within a sphere whose radius is about 0.4 of its atom's shortest bond.", "A label such as Sc1 counts that element's sites, in the structure's order.", "The values with spin–orbit coupling rest on a further run, with no atom moved and the spins started along c. All the others leave it out.", "The polarisation is averaged over about 0.1 eV."], "caution": "Some of these results are doubtful; see the notes after them.", "structure": {"cell": {"a": 15.988, "b": 4.769, "c": 6.383, "beta": 108.53}, "sites": [["Sc", "4i", 0.0945, 0, 0.4492], ["Sc", "4i", 0.1673, 0, 0.9667], ["Sc", "4i", 0.302, 0, 0.6971], ["Sc", "4i", 0.4706, 0, 0.217], ["Pd", "4i", 0.3168, 0, 0.2992], ["Pt", "2a", 0, 0, 0]], "relaxed_in": "r²SCAN", "starting_structure": "a calculated one from the Alexandria database"}, "values": {"magnetic_order": "ferromagnetic", "kind_of_order_is_decided_in_this_method": false, "net_moment_μB_per_formula_unit": 0.79, "magnetisation_T": 0.04, "site_moments_μB": {"Sc1": 0.17, "Sc2": -0.03, "Sc4": 0.09}, "spin_polarisation_at_fermi_level_percent": 9, "with_spin_orbit": {"sizes_of_spin_moments_μB": {"Sc": {"from": 0.01, "to": 0.18}}, "net_spin_moment_μB_per_formula_unit": 0.88}, "without_it_on_the_same_k_points": {"sizes_of_spin_moments_μB": {"Sc": {"from": 0.01, "to": 0.18}}, "net_spin_moment_μB_per_formula_unit": 0.89}, "list_of_orders": [{"order": "parallel spins", "energy_meV_per_magnetic_atom": 0}, {"order": "spins opposed in none of the Sc1–Sc1 pairs at 4.77 Å, all at 5.36 Å, none at 5.57 Å and none at 7.33 Å", "energy_meV_per_magnetic_atom": 1.6}, {"order": "spins opposed in none of the Sc1–Sc1 pairs at 4.77 Å, none at 5.36 Å, all at 5.57 Å and all at 7.33 Å", "energy_meV_per_magnetic_atom": 2.4}, {"order": "spins opposed in all of the Sc1–Sc1 pairs at 5.36 Å and half at 7.33 Å (0.2 μB on only half of the Sc)", "energy_meV_per_magnetic_atom": 2.5}]}, "ground_state": {"method": "r²SCAN", "program": "dft", "energy_above_hull_meV_per_atom": 27}, "notes_on_the_results": {"notes": ["By their coarse meshes of k-points, the list's energies can be several meV off.", "The magnetic order is undecided, since the lowest states are too close to rank with confidence. One of them has opposed spins and no net moment, and the values are for another. DFT often gives a metal weak moments that the real one lacks, so this one's may not be real.", "No state is clearly lower than this one, of those found from 14 collinear starts. The list's distances and energies, per magnetic atom, are from rougher runs with fewer k-points, on the structure relaxed from parallel spins. With the full k-points, and relaxed only where that promised a gain, the best other state lies 1.4 meV per magnetic atom higher. The list leaves out further states, from +2.7 up. One rougher run, whose opposed spins are slight within the atomic spheres, ended 3.4 meV per magnetic atom above parallel spins, and isn't counted among the other states. The atoms that count as magnetic here are half of the Sc."]}}